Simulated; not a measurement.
{"material": "amorphous Sn₄₇Zn₃₀Zr₂₃ oxide", "nominal_atomic_percent": {"O": 62.96, "Sn": 17.41, "Zn": 11.11, "Zr": 8.52}, "how_its_cells_were_made": "The learned potential PET-MAD-S 1.6 cooled 6 melts of about 99 atoms (starting temperature 3800 to 4300 K) at 84 to 94 K/ps, with its pressure corrected to DFT's, to 45% of their starting temperature, and then to 300 K in a few ps. VASP, in r²SCAN+rVV10 without spin, then relaxed each glass's atoms and volume at 0 K. Springs kept the hot anions from pairing. So fast a quench leaves more disorder than a real glass has, and the composition may really crystallise or unmix.", "cell": "Number 6 of 6. One cell's values scatter about the glass's.", "atoms_in_the_cell": {"O": 63, "Sn": 17, "Zn": 11, "Zr": 9}, "structure": {"method": "A learned potential's quench, last relaxed in r²SCAN+rVV10 by our DFT code.", "cubic_cell_side_angstrom": 10.848, "positions_angstrom": {"O": [[10.6, 2.4, 4.23], [2.5, 8.95, 8.68], [5.03, 7.27, 1.69], [10.21, 5.43, 10.43], [1.99, 9.1, 1.37], [0.42, 8.7, 3.91], [9.43, 2.75, 10.68], [4.99, 10.1, 2.54], [1.72, 6.32, 3.77], [5.22, 0.93, 10.55], [0.88, 3.66, 1.37], [5.88, 10.23, 8.01], [7.83, 6.31, 10.37], [1.88, 6.33, 1.18], [4.12, 5.33, 4.1], [6.57, 6.3, 4.54], [7.92, 7.81, 8.05], [7.89, 5.28, 7.11], [7.38, 5.32, 2.2], [10.07, 6.18, 2.7], [0.49, 4.68, 5.57], [2.84, 10.78, 3.96], [6.82, 3.56, 10.83], [3.8, 4.39, 6.89], [4.7, 3.03, 8.85], [2.42, 6.64, 6.41], [9.53, 2.68, 7.32], [8.64, 4.15, 4.68], [10.32, 8.78, 0.95], [0.89, 0.6, 5.87], [8.85, 7.34, 5.28], [0.74, 8.73, 6.57], [8.37, 0.45, 8.99], [6.33, 9.11, 5.46], [8.02, 1.58, 5.29], [3.27, 0.99, 7.86], [2.94, 2.56, 5.54], [6.64, 2.66, 2.84], [0.8, 3.19, 9.04], [5.25, 0.7, 5.5], [8.92, 10.31, 6.34], [9.26, 0.85, 2.51], [9.42, 3.55, 2.22], [10.84, 8.1, 9.34], [2.19, 5.88, 9.08], [7.88, 8.5, 2.5], [0.54, 0.09, 8.66], [3.06, 3.38, 10.72], [3.31, 9.41, 6.18], [4.49, 4.59, 1.76], [7.22, 10.73, 0.93], [5.31, 7.22, 7.46], [6.63, 1.95, 7.4], [4.91, 5.93, 9.78], [1.97, 3.65, 3.59], [3.62, 8.14, 3.87], [10.54, 6.03, 7.69], [3.99, 1.66, 1.97], [6.14, 8.82, 10.33], [5.92, 3.61, 5.44], [2.49, 0.25, 10.74], [1.3, 1.11, 2.35], [10.55, 0.44, 0.08]], "Sn": [[9.29, 6.78, 9.11], [1.88, 10.46, 7.28], [7.71, 3.39, 6.44], [3.53, 1.62, 9.74], [4.99, 4.2, 10.6], [1.33, 7.32, 8.02], [8.46, 2.36, 3.55], [6.7, 10.69, 9.79], [2.99, 10.79, 1.91], [10.56, 1.95, 1.39], [4.6, 9.88, 4.58], [6.99, 7.2, 6.28], [6.99, 0.06, 6.43], [2.0, 8.06, 5.01], [1.67, 1.6, 4.31], [3.48, 6.42, 2.48], [0.55, 7.62, 2.17]], "Zn": [[9.89, 1.14, 5.96], [0.2, 4.0, 7.41], [8.95, 9.97, 1.7], [9.56, 5.68, 5.94], [4.45, 8.93, 7.81], [6.34, 7.17, 9.34], [2.94, 3.25, 1.92], [9.88, 8.95, 5.44], [5.9, 1.32, 1.63], [4.03, 5.81, 8.09], [8.21, 6.79, 3.35]], "Zr": [[6.01, 4.59, 3.57], [9.96, 1.57, 9.14], [8.37, 4.6, 0.61], [0.86, 9.7, 10.45], [4.64, 2.49, 6.78], [2.64, 4.72, 5.32], [6.21, 8.78, 1.52], [0.05, 4.44, 3.46], [1.22, 4.66, 10.4]]}}, "density": {"method": "The volume that VASP's r²SCAN+rVV10 gave after the learned potential's quench.", "known_error": "It was 4% from the measured density (root mean square) in 45 oxide glasses and dense films.", "g_per_cm3": 5.94}, "thermal_conductivity": {"method": "Calculated by the harmonic theory of Allen and Feldman, in r²SCAN+rVV10 without spin, by our plane-wave PAW DFT code. That relaxed the cell's atoms again at its volume, to 0.003 eV/Å, and found its force constants by perturbation theory, at 500 eV and Γ. They were interpolated to 4×4×4 wavevectors, with the long-ranged forces of the Born charges. A mode's diffusivity sums its couplings to the others by the heat flux, and we gave that sum's delta function a Gaussian's standard deviation of 1 meV, which is four spacings of the lower half of the modes. The modes have Bose–Einstein statistics, and the structure is frozen at every temperature. Anharmonicity, the long free paths of sound waves, any electrons' heat and a film's interfaces are left out.", "known_error": "It usually reads low, and it failed its check on films. For about 55 bulk oxide glasses at room temperature, it gave a median 0.8 of the measured value, and 0.65 to 1.1 for eight in ten. About a quarter of those were measured as diffusivities, which we multiplied by our own heat capacities. For 19 oxide and nitride films the median was 0.8 too, but that range was 0.5 to 1.6, and it predicted the changes between one laboratory's films no better than assuming none. In–Zn and In–Ga–Zn oxides read 0.45 to 0.75, and no oxide of Hf or Zr could be checked. Other temperatures are nearly unchecked, and the cold values can be much lower still, as Si₃N₄'s was at 100 K.", "at_300_k_w_per_m_k": 0.866, "along_x_y_and_z_at_300_k_w_per_m_k": [0.884, 0.801, 0.911], "by_temperature_w_per_m_k": {"100 K": 0.454, "150 K": 0.617, "200 K": 0.731, "250 K": 0.81, "300 K": 0.866, "400 K": 0.933, "500 K": 0.97, "600 K": 0.992}}, "dielectric_response": {"method": "Perturbation theory in r²SCAN+rVV10 by our DFT code, on a shifted 2×2×2 mesh, with the ions' part from the harmonic modes at Γ. One soft mode can dominate that part in a cell.", "known_error": "These weren't themselves checked against measurements. In 356 oxide cells both constants were a median 2% above those of a method in VASP, whose static constant erred by about 25% against measured oxides. That one was 1.6 to 1.8 times too high for five of nine films with much La or Zr, and only 0.4 to 0.6 of the four highest measured constants, those of Nb₂O₅, SrTa₂O₆, LaLuO₃ and a bismuth borate.", "electronic_dielectric_constant": 4.2, "static_dielectric_constant": 14.6, "mean_born_charges_e": {"O": -2.2, "Sn": 4.06, "Zn": 2.22, "Zr": 5.01}}, "run_times": ["r²SCAN+rVV10 relaxation, perturbation theory with a field and Allen–Feldman sums in our DFT code (100 atoms): 590 s on 16 vCPUs (AMD EPYC)."]}